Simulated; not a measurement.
{"formula": "BaSb2Cl12", "space_group": "P1", "property": "electric field gradients and quadrupole couplings", "method": {"name": "r²SCAN+rVV10", "program": "dft", "known_error": "In our tests on 74 crystals, 83 quadrupole couplings of various elements lay typically 10% from the measured ones, and within 25% four times in five, though small ones can be far off."}, "notes": ["The gradients are for atoms at rest. Vzz is the tensor's principal value of largest size. A coupling is the size of eQVzz/h, for the isotope's tabulated quadrupole moment Q (Stone, IAEA, INDC(NDS)-0833, 2021). A site's number counts its element's sites in the structure's order.", "Spin–orbit coupling is left out, which can move the gradients at and beside Sb. In our tests it moved some heavy elements' by next to nothing, and Bi's in Bi₂Se₃ by over half.", "The remaining notes are on the crystal's structure and ground state.", "The gap of a halide in r²SCAN+rVV10 is typically 25 to 35% too narrow, by our tests."], "caution": "The crystal's structure or ground state is in some doubt; see the notes after the results.", "structure": {"cell": {"a": 6.121, "b": 6.614, "c": 11.86, "alpha": 88.56, "beta": 78.31, "gamma": 64.07}, "sites": [["Ba", "1a", 0, 0, 0], ["Sb", "1a", 0.0271, 0.3914, 0.6922], ["Sb", "1a", 0.7293, 0.6287, 0.2298], ["Cl", "1a", -0.0246, 0.101, 0.6104], ["Cl", "1a", 0.0567, 0.4671, 0.0559], ["Cl", "1a", 0.0774, 0.6838, 0.7907], ["Cl", "1a", 0.3225, 0.1216, 0.8001], ["Cl", "1a", 0.3991, 0.8176, 0.3829], ["Cl", "1a", 0.3638, 0.3505, 0.5449], ["Cl", "1a", 0.509, 0.9149, 0.095], ["Cl", "1a", 0.5431, 0.4066, 0.1731], ["Cl", "1a", 0.7017, 0.4182, 0.8614], ["Cl", "1a", 0.7296, 0.6725, 0.6086], ["Cl", "1a", 0.9167, 0.8673, 0.2607], ["Cl", "1a", 0.9682, 0.3446, 0.334]], "relaxed_in": "r²SCAN+rVV10", "starting_structure": "a calculated one from the Open Quantum Materials Database"}, "values": {"sites": {"Ba": {"Vzz_1e21_V_per_m2": -7.34, "asymmetry": 0.5, "isotope": "137Ba", "quadrupole_coupling_size_MHz": 41.9, "highest_NQR_line_MHz": 21.8}, "Sb1": {"Vzz_1e21_V_per_m2": 2.62, "asymmetry": 0.44, "isotope": "121Sb", "quadrupole_coupling_size_MHz": 34.4, "highest_NQR_line_MHz": 9.97}, "Sb2": {"Vzz_1e21_V_per_m2": -4.44, "asymmetry": 0.5, "isotope": "121Sb", "quadrupole_coupling_size_MHz": 58.3, "highest_NQR_line_MHz": 16.7}, "Cl1": {"Vzz_1e21_V_per_m2": 27.4, "asymmetry": 0.04, "Vzz_axis": "towards a neighbouring Sb", "isotope": "35Cl", "quadrupole_coupling_size_MHz": 54.2, "highest_NQR_line_MHz": 27.1}, "Cl2": {"Vzz_1e21_V_per_m2": 20.8, "asymmetry": 0.4, "Vzz_axis": "towards a neighbouring Sb", "isotope": "35Cl", "quadrupole_coupling_size_MHz": 41.1, "highest_NQR_line_MHz": 21.1}, "Cl3": {"Vzz_1e21_V_per_m2": 23.2, "asymmetry": 0.08, "Vzz_axis": "towards a neighbouring Sb", "isotope": "35Cl", "quadrupole_coupling_size_MHz": 45.9, "highest_NQR_line_MHz": 23.0}, "Cl4": {"Vzz_1e21_V_per_m2": 21.3, "asymmetry": 0.18, "Vzz_axis": "towards a neighbouring Sb", "isotope": "35Cl", "quadrupole_coupling_size_MHz": 42.0, "highest_NQR_line_MHz": 21.1}, "Cl5": {"Vzz_1e21_V_per_m2": 29.4, "asymmetry": 0.03, "Vzz_axis": "towards a neighbouring Sb", "isotope": "35Cl", "quadrupole_coupling_size_MHz": 58.1, "highest_NQR_line_MHz": 29.1}, "Cl6": {"Vzz_1e21_V_per_m2": 28.3, "asymmetry": 0.01, "Vzz_axis": "towards a neighbouring Sb", "isotope": "35Cl", "quadrupole_coupling_size_MHz": 56.0, "highest_NQR_line_MHz": 28.0}, "Cl7": {"Vzz_1e21_V_per_m2": 18.0, "asymmetry": 0.41, "Vzz_axis": "towards a neighbouring Sb", "isotope": "35Cl", "quadrupole_coupling_size_MHz": 35.5, "highest_NQR_line_MHz": 18.2}, "Cl8": {"Vzz_1e21_V_per_m2": 23.4, "asymmetry": 0.18, "Vzz_axis": "towards a neighbouring Sb", "isotope": "35Cl", "quadrupole_coupling_size_MHz": 46.2, "highest_NQR_line_MHz": 23.2}, "Cl9": {"Vzz_1e21_V_per_m2": 20.9, "asymmetry": 0.29, "Vzz_axis": "towards a neighbouring Sb", "isotope": "35Cl", "quadrupole_coupling_size_MHz": 41.3, "highest_NQR_line_MHz": 20.9}, "Cl10": {"Vzz_1e21_V_per_m2": 28.4, "asymmetry": 0.05, "Vzz_axis": "towards a neighbouring Sb", "isotope": "35Cl", "quadrupole_coupling_size_MHz": 56.1, "highest_NQR_line_MHz": 28.1}, "Cl11": {"Vzz_1e21_V_per_m2": 23.7, "asymmetry": 0.24, "Vzz_axis": "towards a neighbouring Sb", "isotope": "35Cl", "quadrupole_coupling_size_MHz": 46.8, "highest_NQR_line_MHz": 23.6}, "Cl12": {"Vzz_1e21_V_per_m2": 27.8, "asymmetry": 0.03, "Vzz_axis": "towards a neighbouring Sb", "isotope": "35Cl", "quadrupole_coupling_size_MHz": 54.8, "highest_NQR_line_MHz": 27.4}}}, "ground_state": {"method": "r²SCAN+rVV10", "program": "dft", "energy_above_hull_meV_per_atom": 3, "magnetic_order": "none"}, "notes_on_the_results": {"notes": ["By Löwdin's projections, Cl10's p orbital along the axis of Vzz holds 1.46 electrons, and the two across it 1.94 each on average; Cl5's p orbital along the axis of Vzz holds 1.44 electrons, and the two across it 1.93 each on average; Cl6's p orbital along the axis of Vzz holds 1.47 electrons, and the two across it 1.94 each on average. These counts move charge from anions to cations, so they compare only between sites with like neighbours, and to about 0.03 electron. In our tests such counts followed large changes of a gradient, but not always those of about 10%.", "The remaining notes are on the crystal's structure and ground state.", "The crystal's relaxation moved far from the starting structure."]}, "run_times": {"this_property": ["r²SCAN+rVV10 single point with electric field gradients (15 atoms, 108 k-points): 19 s on 16 vCPUs (Intel Xeon).", "r²SCAN+rVV10 single point (15 atoms, 108 k-points): 31 s on 16 vCPUs (Intel Xeon).", "Together these used 13 vCPU-minutes."]}}